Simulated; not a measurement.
{"formula": "BeTe", "space_group": "F-43m", "property": "the elastic constants, and the bulk, shear and Young's moduli", "method": {"name": "small strains, starting from the crystal as relaxed in vdW-DF2", "program": "VASP 6.6.1", "run_in": "vdW-DF2", "as_run": ["VASP strained the relaxed crystal, in vdW-DF2."], "in_general": "The cell is strained slightly along each independent direction, its atoms are relaxed, and the elastic constants are read from the stresses, in the ground state's own method and magnetic order. The moduli are Hill's means for a dense polycrystal at 0 K. They say how a perfect crystal gives at first, and nothing of when it yields or breaks. Our DFT code, VASP or ABINIT gives the forces and stresses, and our own scripts fit the constants to them. Outside our DFT code they also relax the atoms, and they correct VASP's stress for its cutoff."}, "notes": ["VASP strained the relaxed crystal, in vdW-DF2."], "structure": {"cell": {"a": 5.779}, "sites": [["Be", "4a", 0, 0, 0], ["Te", "4c", 0.25, 0.25, 0.25]], "relaxed_in": "vdW-DF2", "starting_structure": "a calculated one from the Materials Project"}, "values": {"bulk_modulus_in_GPa": 51, "shear_modulus_in_GPa": 38, "Young's_modulus_in_GPa": 92}, "notes_on_the_results": {"notes": ["Elastic constants in GPa (atoms relaxed under strains of about 1%): C₁₁ = 89.6, C₁₂ = 31.8, C₄₄ = 46.0.", "A polycrystal, by Hill's mean: bulk modulus 51.1 GPa, shear modulus 38.2 GPa, Young's modulus 91.7 GPa, Poisson's ratio 0.20."]}, "run_times": {"this_calculation": ["The learned potential PET-OMat, finite-difference Hessian to precondition DFT's relaxation, 2 runs (2 atoms): 7 to 8 s each on 4 vCPUs (AMD EPYC).", "VASP, vdW-DF2 relaxation in a fixed cell for the elastic constants, 2 runs (2 atoms, 7×7×7 k-mesh, 2 steps): 13 to 24 s each on 16 vCPUs.", "Together these used 11 vCPU-minutes."]}}